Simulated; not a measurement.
{"title": "the dangling bond of (*Si)₂(*SiF)Si• taking Cl from CCl₄, on Si(100)-(2×1), with one F on each dimer atom", "sort": "a dangling bond's halogenation", "process": "chemical etching, by neutral molecules or atoms in a vacuum, with no ions, light or solvent", "equation": "(*Si)₂(*SiF)Si• + CCl₄(g) → (*Si)₂(*SiF)SiCl + CCl₃(g)", "notation": "A star marks an atom that is bound to the rest of the solid, a dot a dangling bond, and (g) one molecule or atom in the gas.", "surface": "Si(100)-(2×1), with one F on each dimer atom. On the reacting Si atom, F was taken off, which leaves a dangling bond.", "molecules": ["CCl₄, carbon tetrachloride"], "series": [{"series": "A dangling bond takes a halogen from a molecule (the surface: Si(100)-(2×1), with one F on each dimer atom; the site: 1; the atom's end groups: none; the atom's bonds to the solid: 3)", "what_changes": "the etchant", "here": "CCl₄"}, {"series": "A dangling bond takes a halogen from a molecule (the etchant: CCl₄; the atom's end groups: none; the atom's bonds to the solid: 3)", "what_changes": "the surface and its site", "here": "Si(100)-(2×1), with one F on each dimer atom; site 1; (*Si)₂(*SiF)Si"}], "method": {"slab": "The slab was cut from the bulk crystal, with 7 atomic layers and an H-capped back. The lowest 2 layers and their H are held. For this record DFT relaxed all but the 32 held atoms of the slab's 79 (Si₅₆H₁₆F₇), in a periodic cell of 10.87 by 10.87 Å at 90° (1.18 nm²) that is 27.5 Å high.", "dft": "Plane-wave PAW DFT, with a cutoff of 570 eV (around which the plane waves fade out), a 2×2 mesh of k-points shifted from Γ by 0.5 and 0.5 of a step, Gaussian smearing of 0.01 eV and a dipole correction. Each gas is one molecule in a box, at the same cutoff. Structures were converged on r²SCAN+rVV10's own forces, to 0.03 eV/Å unless a doubt says otherwise, by our optimiser, in which a learned potential only chooses the next point. Each energy is then a single point with a search for lower electronic states, magnetic ones included. The values in HSE06-D3(BJ), rev-vdW-DF2 and RPBE are such single points on r²SCAN+rVV10's structures, and not those methods' own minima or saddles. RPBE has no dispersion term, so can put a state that dispersion binds, as it does a large adsorbed molecule, far too high.", "search": "Paths were searched with the potential PET-MAD (PET-MAD-S 1.6, learned from r²SCAN without spin), with D3(BJ) added. From 1 choice of reacting atoms it relaxed 136 poses with the bonds half made, tried to climb from 20 of them to saddles, and drove the bonds from 10 other starts, and found 11 paths, repeats included. 2 of the lowest paths were then tried in DFT. The record gives one that runs downhill from the gas if there is one, and otherwise the lowest, preferring those without side reactions. A lower path, or another reaction altogether, may exist. Any barrier between the gas and the path's start wasn't searched for in DFT. Beside those counts, a second search from 40 new starts, with another learned potential, offered DFT one further path. The path that is given came from it. The lowest product was also sought by a second search, from new starts.", "clusters": "A value “on a cluster” is the slab's in HSE06-D3(BJ), plus the named method's less HSE06-D3(BJ)'s on CH9Cl4Si4, which is cut from each structure around the reacting atoms, with H on its 9 cut bonds. A gas is its own cluster. Those runs are the DFT code's, all-electron and scalar-relativistic, with the functionals in x2c-TZVPPall with added diffuse functions, and with no counterpoise correction. CCSD(T) is on restricted Hartree–Fock orbitals, with a frozen core and frozen natural orbitals, in x2c-TZVPPall, and MP2 adds the step to x2c-QZVPPall with diffuse functions, without extrapolating. Whatever the cluster leaves out, such as most of a molecule's binding by dispersion, stays the hybrid's. As a test of the cut, the change from r²SCAN+rVV10 to HSE06-D3(BJ) in the reaction energy differs by 0.04 eV between cluster and slab, or 3% of that value.", "zero_point_terms": "They are harmonic, from the vibrations of 9 atoms at and around the reacting bonds, with all the others held.", "warnings": "The optimiser's points go through the program's interface for dynamics, which can warn of a trajectory's energy whenever the search jumps to an unrelated structure. A real change of electronic state at a given structure shows against its single point, and is then listed as a doubt."}, "known_errors": ["For five abstractions of H from silanes and germane by H or Br atoms in the gas, whose measured activation energies are 0.03 to 0.22 eV, r²SCAN+rVV10 and HSE06-D3(BJ) gave no barrier, and CCSD(T) on r²SCAN+rVV10's paths was 67% too low, so all missed our mark.", "In a random 44 steps with a whole barrier, a harder search from another seed moved that by a mean 0.04 eV (3%), and lowered no highest saddle by over 0.05 eV, but in two it found only a barrier 0.3 or 0.5 eV (5 or 48%) higher. Of eight with a partial or stray path, it lowered one by 1.05 eV (75% of those barriers' mean). Of 11 with no barrier, it gave a saddle in one. ", "Energies are electronic ones, extrapolated to no smearing, with no zero-point, thermal or entropy terms and no spin–orbit coupling. They hold for this slab and coverage, and the slab's size wasn't varied for this case."], "doubts": ["Semilocal DFT spreads an unpaired electron too widely, which usually lowers a radical's barriers, and can remove them."], "reacting_bonds": {"mechanism_searched": "The reacting Si atom takes Cl from the molecule, whose rest leaves as a radical.", "site_and_mechanism": "directly", "bonds_to_form": ["Si49–Cl81"], "bonds_to_break": ["Cl81–C80"]}, "outcome": "No barrier was found along this path. DFT followed it downhill to the reacted state. It starts 0.20 eV below the reactants apart, with the gas's nearest atom 3.5 Å from one of the surface's. The gas can also stay whole, as the adsorbed complex, and the barrier from that is unknown. The step's largest rise is from the path's end to the products apart.", "values": [{"quantity": "barrier from the path's start to its end", "definition": "No saddle was found, in r²SCAN+rVV10. The other methods didn't test that.", "eV": {"r²SCAN+rVV10": 0.0}}, {"quantity": "largest rise", "definition": "Each method's own largest rise from one state to a later one, between the reactants and the products, among the states that it calculated. In r²SCAN+rVV10 it's from the path's end to the products apart.", "eV": {"r²SCAN+rVV10": 0.22, "CCSD(T) on a cluster": 0.24, "HSE06-D3(BJ)": 0.24, "rev-vdW-DF2": 0.2, "RPBE": 0.0, "ωB97M-V on a cluster": 0.24}, "agreement": "The slab's 3 methods with dispersion span 0.04 eV, or 18% of r²SCAN+rVV10's value.", "zero_point_term_to_add_eV": {"r²SCAN+rVV10": -0.01}}, {"quantity": "adsorption energy", "definition": "The energy of the adsorbed complex less that of the reactants apart. It's negative where the gas binds, before it reacts. Only places near the reacting sites were searched.", "eV": {"r²SCAN+rVV10": -0.43, "CCSD(T) on a cluster": -0.41, "HSE06-D3(BJ)": -0.48, "rev-vdW-DF2": -0.4, "RPBE": 0.27, "ωB97M-V on a cluster": -0.44}, "agreement": "The slab's 3 methods with dispersion agree on the sign, and span 0.08 eV, or 19% of r²SCAN+rVV10's value. RPBE, without dispersion, has the opposite sign to r²SCAN+rVV10.", "zero_point_term_to_add_eV": {"r²SCAN+rVV10": 0.01}}, {"quantity": "reaction energy", "definition": "The energy of the products apart less that of the reactants apart. It's negative where the step releases energy. The surface after was relaxed from this path's end, and may not be in its lowest form.", "eV": {"r²SCAN+rVV10": -1.36, "CCSD(T) on a cluster": -1.21, "HSE06-D3(BJ)": -1.31, "rev-vdW-DF2": -1.16, "RPBE": -1.19, "ωB97M-V on a cluster": -1.28}, "agreement": "The slab's 3 methods with dispersion agree on the sign, and span 0.20 eV, or 15% of r²SCAN+rVV10's value. RPBE, without dispersion, has the same sign as r²SCAN+rVV10.", "zero_point_term_to_add_eV": {"r²SCAN+rVV10": -0.01}}, {"quantity": "reaction energy before anything leaves", "definition": "The energy of the path's end less that of the reactants apart.", "eV": {"r²SCAN+rVV10": -1.58, "CCSD(T) on a cluster": -1.45, "HSE06-D3(BJ)": -1.56, "rev-vdW-DF2": -1.37, "RPBE": -1.07, "ωB97M-V on a cluster": -1.52}, "agreement": "The slab's 3 methods with dispersion agree on the sign, and span 0.21 eV, or 13% of r²SCAN+rVV10's value. RPBE, without dispersion, has the same sign as r²SCAN+rVV10.", "zero_point_term_to_add_eV": {"r²SCAN+rVV10": 0.0}}, {"quantity": "desorption energy of what leaves", "definition": "The energy of the products apart less that of the path's end. It includes the surface's relaxation afterwards, and no barrier to it was searched for.", "eV": {"r²SCAN+rVV10": 0.22, "CCSD(T) on a cluster": 0.24, "HSE06-D3(BJ)": 0.24, "rev-vdW-DF2": 0.2, "RPBE": -0.12, "ωB97M-V on a cluster": 0.24}, "agreement": "The slab's 3 methods with dispersion agree on the sign, and span 0.04 eV, or 18% of r²SCAN+rVV10's value. RPBE, without dispersion, has the opposite sign to r²SCAN+rVV10.", "zero_point_term_to_add_eV": {"r²SCAN+rVV10": -0.01}}], "notes": ["A separate search over sites and conformers found no product of this equation alone that lies more than 0.05 eV below this path's."], "states": {"about": "All of these are r²SCAN+rVV10's, unless a key names another method. An atom's number is its place in the cell, and a bonded neighbour is any atom within about 1.3 times the sum of the covalent radii, which at a saddle can be a mere contact. Energies count from the surface before the step, with any arriving gas far away. Bader's charges are left out where their basins were doubtful, and on a slab with covalent bonds between like atoms, where their signs can mislead. Löwdin's are on another scale, and are too positive by the electrons that their orbitals miss, as their mean shows. Atoms' moments are Hirshfeld's. A slab's gap and edges are those of the whole thin slab at its k-points, surface states and underside included, so they aren't the material's own. Those points omit Γ, so they can overstate even the slab's gap, and serve only to compare states. Where a molecule has no bound empty level, its LUMO is a state of its box. The dipole is the whole cell's, and is positive where its positive end is on top.", "in_order": [{"state": "the surface before the step", "is": "a minimum", "bonded_neighbours_Å": {"Si49": "Si41 2.34, Si48 2.34, Si52 2.40"}, "loewdin_charges_e": {"Si49": 0.04, "mean of all atoms": 0.04}, "moments_muB": {"cell": 1.0, "Si49": 0.6}, "gap_eV": {"r²SCAN+rVV10": 1.1, "HSE06-D3(BJ)": 1.44}, "band_edges_from_the_vacuum_eV": {"r²SCAN+rVV10": {"highest_filled": -6.46, "lowest_empty": -5.36}, "HSE06-D3(BJ)": {"highest_filled": -6.73, "lowest_empty": -5.3}}, "dipole_e_Å": -0.89}, {"state": "the arriving gas", "is": "a molecule of CCl₄", "lengths_Å": {"Cl81–C80": 1.77}, "bonded_neighbours_Å": {"C80": "Cl82 1.77, Cl83 1.77, Cl84 1.77, Cl81 1.77", "Cl81": "C80 1.77"}, "loewdin_charges_e": {"C80": 0.1, "Cl81": 0.04, "mean of all atoms": 0.05}, "homo_lumo_gap_eV": {"r²SCAN+rVV10": 5.31, "HSE06-D3(BJ)": 6.55}}, {"state": "the adsorbed complex", "is": "a minimum off the path, the lowest that was found with the gas whole, which may lie at another site", "energy_eV": -0.43, "lengths_Å": {"Cl81–C80": 1.78, "Cl81–Si49": 3.5, "Cl83–Si49": 3.5}, "bonded_neighbours_Å": {"Si49": "Si41 2.33, Si48 2.33, Si52 2.39", "C80": "Cl84 1.76, Cl82 1.77, Cl81 1.78, Cl83 1.78", "Cl81": "C80 1.78", "Cl83": "C80 1.78"}, "loewdin_charges_e": {"Si49": 0.03, "C80": 0.09, "Cl81": 0.05, "Cl83": 0.05, "mean of all atoms": 0.04}, "moments_muB": {"cell": 1.0, "Si49": 0.54}, "gap_eV": {"r²SCAN+rVV10": 1.0, "HSE06-D3(BJ)": 1.34}, "dipole_e_Å": -0.68}, {"state": "the path's start", "is": "no minimum, but the point from which DFT's free relaxation began, as the potential's search placed it", "energy_eV": -0.2, "lengths_Å": {"Si49–Cl81": 3.9, "Cl81–C80": 1.79}}, {"state": "the path's end", "is": "a minimum", "energy_eV": -1.58, "lengths_Å": {"Si49–Cl81": 2.06, "Cl81–C80": 3.15}, "bonded_neighbours_Å": {"Si49": "Cl81 2.06, Si41 2.35, Si48 2.35, Si52 2.42", "C80": "Cl83 1.70, Cl84 1.71, Cl82 1.71", "Cl81": "Si49 2.06"}, "loewdin_charges_e": {"Si49": 0.36, "C80": -0.06, "Cl81": -0.19, "mean of all atoms": 0.05}, "moments_muB": {"cell": 1.0, "C80": 0.55, "Cl82": 0.14, "Cl84": 0.14, "Cl83": 0.14}, "gap_eV": {"r²SCAN+rVV10": 0.41, "HSE06-D3(BJ)": 1.04}, "dipole_e_Å": -0.91}, {"state": "the surface after the step", "is": "a minimum", "lengths_Å": {"Si49–Cl81": 2.06}, "bonded_neighbours_Å": {"Si49": "Cl81 2.06, Si48 2.35, Si41 2.35, Si52 2.42", "Cl81": "Si49 2.06"}, "loewdin_charges_e": {"Si49": 0.36, "Cl81": -0.19, "mean of all atoms": 0.04}, "gap_eV": {"r²SCAN+rVV10": 1.43, "HSE06-D3(BJ)": 1.89}, "band_edges_from_the_vacuum_eV": {"r²SCAN+rVV10": {"highest_filled": -6.66, "lowest_empty": -5.23}, "HSE06-D3(BJ)": {"highest_filled": -7.03, "lowest_empty": -5.14}}, "dipole_e_Å": -0.95}, {"state": "the leaving gas", "is": "a molecule of CCl₃", "bonded_neighbours_Å": {"C80": "Cl82 1.71, Cl84 1.71, Cl83 1.71"}, "loewdin_charges_e": {"C80": -0.05, "mean of all atoms": 0.06}, "moments_muB": {"molecule": 1.0, "C80": 0.57, "Cl82": 0.14, "Cl83": 0.14, "Cl84": 0.14}, "homo_lumo_gap_eV": {"r²SCAN+rVV10": 2.52, "HSE06-D3(BJ)": 3.21}}]}, "structures": {"about": "Positions in Å of the reacting groups and the atoms that hold them, with the vacuum along +z. The minima and saddles are r²SCAN+rVV10's. The slab is periodic in its plane, so two bonded atoms may be printed a cell apart.", "the path's start": "Si41 4.13 6.74 13.73; Si48 1.41 4.02 13.74; Si49 3.23 4.92 14.90; Si52 4.93 3.23 14.93; C80 0.90 6.17 19.82; Cl81 2.05 5.80 18.51; Cl82 1.31 5.21 21.25; Cl83 -0.74 5.78 19.27; Cl84 1.00 7.90 20.21", "the path's end": "Si41 4.13 6.74 13.71; Si48 1.42 4.02 13.72; Si49 3.22 4.94 14.92; Si52 4.92 3.23 14.92; C80 0.76 5.95 19.27; Cl81 2.73 5.45 16.85; Cl82 1.32 4.75 20.35; Cl83 -0.68 5.62 18.42; Cl84 1.10 7.57 19.64"}, "run_times": ["r²SCAN+rVV10 relaxation, with the learned potential PET-MAD choosing the steps, 8 runs (79 to 84 atoms): 40 to 536 s each on 16 vCPUs (AMD EPYC, Intel Xeon).", "r²SCAN+rVV10 single point, with a search for lower electronic states, 10 runs (79 to 84 atoms): 71 to 254 s each on 16 vCPUs (AMD EPYC, Intel Xeon).", "search for the step's paths with the learned potential PET-MAD and D3(BJ) (84 atoms): 956 s on 16 vCPUs (AMD EPYC).", "starts for a second search with the learned potential PET-MAD and D3(BJ) (84 atoms): 153 s on 8 vCPUs (Intel Xeon).", "searches for saddles and their ends with a learned potential, and not DFT (84 atoms): 43 s on one shared H100.", "single points on a second search's paths with the learned potential PET-MAD and D3(BJ) (84 atoms): 37 s on 4 vCPUs (Intel Xeon).", "r²SCAN+rVV10 relaxation of a molecule in the DFT code, with the learned potential PET-MAD choosing the steps, 3 runs (4 to 5 atoms): 25 to 160 s each on 8 vCPUs (AMD EPYC, AMD EPYC 9755, Intel Xeon).", "r²SCAN+rVV10 single point of a molecule in the DFT code, with a search for lower electronic states, 3 runs (4 to 5 atoms): 27 to 90 s each on 8 vCPUs (AMD EPYC, AMD EPYC 9755, Intel Xeon).", "r²SCAN+rVV10 search for saddles and their ends in the DFT code, with the learned potential PET-MAD choosing the steps (84 atoms): 8,927 s on 16 vCPUs (Intel Xeon).", "search for the lowest product with the learned potential PET-MAD and D3(BJ) (84 atoms): 124 s on 16 vCPUs (AMD EPYC).", "first guesses at the step's saddles with the learned potential PET-MAD and D3(BJ) (84 atoms): 251 s on 16 vCPUs (AMD EPYC).", "relaxations with a learned potential, and not DFT (80 atoms): 12 s on one shared H100.", "checks of the proposed structures with the learned potential PET-MAD and D3(BJ) (84 atoms): 40 s on 8 vCPUs (AMD EPYC).", "rev-vdW-DF2 single point of a molecule in the DFT code, with a search for lower electronic states, 2 runs (4 to 5 atoms): 25 to 44 s each on 8 vCPUs (AMD EPYC 9755, Intel Xeon).", "RPBE single point of a molecule in the DFT code, with a search for lower electronic states, 2 runs (4 to 5 atoms): 13 to 18 s each on 8 vCPUs (AMD EPYC 9755, Intel Xeon).", "HSE06-D3(BJ) single point of a molecule in the DFT code, with a search for lower electronic states, 2 runs (4 to 5 atoms): 27 to 35 s each on 8 vCPUs (AMD EPYC 9755).", "rev-vdW-DF2 single point, with a search for lower electronic states (79 atoms): 54 s on 16 vCPUs (AMD EPYC).", "RPBE single point, with a search for lower electronic states (79 atoms): 59 s on 16 vCPUs (AMD EPYC).", "HSE06-D3(BJ) single point, with a search for lower electronic states (79 atoms): 21 s on one H200.", "rev-vdW-DF2 single points on 3 structures in the DFT code, with a search for lower electronic states (84 atoms): 339 s on 16 vCPUs (Intel Xeon).", "RPBE single points on 3 structures in the DFT code, with a search for lower electronic states (84 atoms): 162 s on 16 vCPUs (AMD EPYC).", "HSE06-D3(BJ) single points on 3 structures in the DFT code, with a search for lower electronic states (84 atoms): 1,287 s on 16 vCPUs (Intel Xeon).", "r²SCAN+rVV10 force constants by finite differences in the DFT code, 4 runs (79 to 84 atoms): 327 to 4,806 s each on 16 vCPUs (AMD EPYC, AMD EPYC 9755, Intel Xeon).", "r²SCAN+rVV10 force constants by finite differences in the DFT code, 2 runs (4 to 5 atoms): 105 to 233 s each on 8 vCPUs (AMD EPYC 9755, Intel Xeon).", "single points of a molecule or a capped cluster in HSE06-D3(BJ), ωB97M-V, r²SCAN+rVV10, in a triple-zeta basis, in the DFT code, 6 runs (4 to 18 atoms): 6 to 110 s each on 8 vCPUs (AMD EPYC, Intel Xeon).", "CCSD(T) of a molecule or a capped cluster in a triple-zeta basis, with MP2 in a quadruple-zeta one, in the DFT code, 4 runs (4 to 14 atoms): 26 to 185 s each on 8 vCPUs (AMD EPYC, Intel Xeon).", "CCSD(T) of a molecule or a capped cluster in a triple-zeta basis, with MP2 in a quadruple-zeta one, in the DFT code, 2 runs (18 atoms): 152 to 170 s each on 32 vCPUs (Intel Xeon)."]}